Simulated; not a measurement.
{"formula": "Rb2NaAl6F21", "space_group": "C2", "property": "spin–orbit splittings at the band edges", "method": {"name": "r²SCAN with spin–orbit coupling", "program": "dft", "known_error": "In our tests on 11 semiconductors with no atom heavier than tellurium, r²SCAN's split-off energies were typically 5% under the measured ones (in Carrier and Wei, arXiv:cond-mat/0403409), while its gaps are usually too narrow, and its spin splittings have had only one test against measurement (Sakano et al., arXiv:1205.3005)."}, "notes": ["The bands, and so the gap, were made self-consistent with spin–orbit coupling, with no atom moved.", "Coordinates of k are in the reciprocal axes of the conventional cell.", "The remaining notes are on the crystal's structure and ground state.", "The gap of a halide in r²SCAN is typically 25 to 35% too narrow, by our tests."], "values": {"r²SCAN_gap_without_the_coupling_eV": 8.22, "r²SCAN_gap_with_the_coupling_eV": 8.22, "valence_top_at": "near k = (0.58, 0.03, −0.42)", "conduction_bottom_at": "Γ", "valence_spin_splitting_meV": 4, "conduction_spin_splitting_meV": 0, "conduction_spin_splitting_coefficient_α_eV_Å": "under 0.05"}, "structure": {"cell": {"a": 12.044, "b": 6.975, "c": 10.149, "beta": 113.2}, "sites": [["Rb", "4c", 0.1368, 0, 0.9067], ["Na", "2a", 0, 0.4787, 0], ["Al", "4c", 0.0635, 0.4651, 0.6909], ["Al", "4c", 0.1867, 0.2154, 0.31], ["Al", "4c", 0.1867, 0.716, 0.307], ["F", "2b", 0, 0.5127, 0.5], ["F", "4c", 0.0347, 0.6489, 0.2861], ["F", "4c", 0.0526, 0.2839, 0.3397], ["F", "4c", 0.1075, 0.2239, 0.1252], ["F", "4c", 0.1231, 0.4222, 0.8757], ["F", "4c", 0.1402, 0.717, 0.12], ["F", "4c", 0.1454, 0.9647, 0.3118], ["F", "4c", 0.1603, 0.2833, 0.6641], ["F", "4c", 0.1754, 0.6495, 0.712], ["F", "4c", 0.2308, 0.4656, 0.3133], ["F", "4c", 0.2305, 0.7045, 0.4989]], "relaxed_in": "r²SCAN", "starting_structure": "a measured one from the Crystallography Open Database"}, "ground_state": {"method": "r²SCAN", "program": "dft", "energy_above_hull_meV_per_atom": 1, "magnetic_order": "none"}, "notes_on_the_results": {"notes": ["Without the coupling, neither edge is a threefold level that lies clear of the other bands, so no split-off energy is given.", "Spins at the valence edge: the band's two branches lie 3.7 meV apart. The edge is a valley away from the k-points at which time reversal makes them meet, so it has no linear coefficient.", "Spins at the conduction edge: the band's two branches lie within 1 meV of each other. Near Γ they have no splitting that is linear in k, or one with a coefficient under 0.05 eV Å."]}, "run_times": {"this_property": ["r²SCAN+SOC single point with band energies (30 atoms, 24 k-points, with a search for the band edges over many further k-points): 2.0 min on 16 vCPUs (AMD EPYC)."]}}